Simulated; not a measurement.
{"formula": "Ba6Zn7F26", "space_group": "C2/m", "property": "spin–orbit splittings at the band edges", "method": {"name": "r²SCAN with spin–orbit coupling", "program": "dft", "known_error": "In our tests on 11 semiconductors with no atom heavier than tellurium, r²SCAN's split-off energies were typically 5% under the measured ones (in Carrier and Wei, arXiv:cond-mat/0403409), while its gaps are usually too narrow, and its spin splittings have had only one test against measurement (Sakano et al., arXiv:1205.3005)."}, "notes": ["The bands, and so the gap, were made self-consistent with spin–orbit coupling, with no atom moved.", "The crystal has an inversion, which with time reversal keeps every level twofold, so no band's spins are split.", "Coordinates of k are in the reciprocal axes of the conventional cell.", "The remaining notes are on the crystal's structure and ground state.", "The gap of a halide in r²SCAN is typically 25 to 35% too narrow, by our tests."], "values": {"r²SCAN_gap_without_the_coupling_eV": 5.3, "r²SCAN_gap_with_the_coupling_eV": 5.3, "valence_top_at": "near k = (0.08, 0.5, −0.5)", "conduction_bottom_at": "Γ", "valence_spin_splitting_meV": 0, "valence_spin_splitting_coefficient_α_eV_Å": 0, "conduction_spin_splitting_meV": 0, "conduction_spin_splitting_coefficient_α_eV_Å": 0}, "structure": {"cell": {"a": 19.324, "b": 5.913, "c": 12.292, "beta": 128.49}, "sites": [["Ba", "4i", 0.1415, 0, 0.4029], ["Ba", "4i", 0.1582, 0, 0.8991], ["Ba", "4i", 0.3542, 0, 0.8469], ["Zn", "2a", 0, 0, 0], ["Zn", "4h", 0, 0.2436, 0.5], ["Zn", "4i", 0.278, 0, 0.2896], ["Zn", "4i", 0.4842, 0, 0.2199], ["F", "4i", 0.0921, 0, 0.5773], ["F", "4i", 0.1276, 0, 0.1588], ["F", "4i", 0.3553, 0, 0.08], ["F", "4i", 0.388, 0, 0.6704], ["F", "4i", 0.4109, 0, 0.4222], ["F", "8j", 0.0131, 0.2332, 0.6767], ["F", "8j", 0.0203, 0.2496, 0.9087], ["F", "8j", 0.2429, 0.2625, 0.6184], ["F", "8j", 0.2453, 0.2695, 0.8491]], "relaxed_in": "r²SCAN", "starting_structure": "a measured one from the Crystallography Open Database"}, "ground_state": {"method": "r²SCAN", "program": "dft", "energy_above_hull_meV_per_atom": 0, "magnetic_order": "none"}, "notes_on_the_results": {"notes": ["Without the coupling, neither edge is a threefold level that lies clear of the other bands, so no split-off energy is given."]}, "run_times": {"this_property": ["r²SCAN+SOC single point with band energies (39 atoms, 24 k-points, with a search for the band edges over many further k-points): 57 s on 16 vCPUs (AMD EPYC)."]}}